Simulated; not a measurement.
{"formula": "PdZrTe2", "space_group": "P3m1", "property": "band gap", "method": {"name": "HSE06, without phonons or spin–orbit coupling, but for the values that name the coupling", "program": "dft", "known_error": "In our tests on nine compounds of Pd, Pt or Ir without moments, none an oxide, fluoride or chloride, HSE06 missed the measured gap by 0.3 eV on average, either way."}, "notes": ["The change that spin–orbit coupling makes to the gap is from HSE06 made self-consistent with it."], "caution": "The crystal's structure or ground state is in some doubt; see the notes after the results.", "structure": {"cell": {"a": 4.295, "c": 7.012}, "sites": [["Pd", "1a", 0, 0, 0], ["Zr", "1b", "1/3", "2/3", 0.1533], ["Te", "1a", 0, 0, 0.3862], ["Te", "1c", "2/3", "1/3", 0.8443]], "relaxed_in": "r²SCAN+rVV10", "starting_structure": "a guess, made by putting other elements into another crystal's structure, and relaxing or resizing it with learned potentials"}, "values": {"band_gap_eV": 0.53, "gap_type": "indirect", "valence_top_at": "Γ", "conduction_bottom_at": "M", "least_direct_gap_eV": 1.15, "least_direct_gap_at": "Γ", "band_gap_with_spin_orbit_eV": 0.46, "least_direct_gap_with_spin_orbit_eV": 1.09}, "ground_state": {"method": "r²SCAN+rVV10", "program": "dft", "energy_above_hull_meV_per_atom": 0, "band_gap_eV": 0.18, "band_gap_with_spin_orbit_eV": 0.14, "magnetic_order": "none"}, "notes_on_the_results": {"notes": ["The remaining notes are on the crystal's structure and ground state.", "The crystal's relaxation began in space group Cm with 4 atoms in the primitive cell, and ended within 0.03 Å of the higher symmetry of space group P3m1.", "Learned potentials relaxed some other structures of this formula and put them higher, and DFT didn't calculate them, so one may still be lower."]}, "run_times": {"this_property": ["HSE06 single point with band energies (4 atoms, 147 k-points, bands at 4 k-points): 25 s on 16 vCPUs (AMD EPYC).", "HSE06 single point, 2 runs (4 atoms): 8 s (36 k-points) and 14 s (147 k-points) on 16 vCPUs (AMD EPYC).", "HSE06+SOC single point (4 atoms, 36 k-points): 26 s on 16 vCPUs (AMD EPYC).", "Together these used 19 vCPU-minutes."]}}